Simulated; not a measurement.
{"formula": "MgPu2Cl6", "space_group": "C2/m", "property": "band gap", "method": {"name": "HSE06, without phonons or spin–orbit coupling", "program": "dft", "known_error": "We have no test on such magnets, and in our tests on four magnetic dioxides of actinides HSE06 missed the measured gap by 0.3 eV on average."}, "notes": ["The least direct gap is taken within one spin.", "Spin–orbit coupling, which is left out, splits the 5f bands of plutonium, and may change this gap markedly.", "HSE06's band edges were sought on its k-mesh, at points where the ground state's bands lie at or near their edges, and where its own levels pointed to a narrower gap. So a place that symmetry doesn't fix is usually taken from those bands, and is only rough.", "HSE06 with spin–orbit coupling isn't set up here for magnets.", "Coordinates of k are in the reciprocal axes of the conventional cell.", "The remaining notes are on the crystal's structure and ground state.", "A partly filled 5f shell has several states in r²SCAN, and a calculation can end in one that is up to 0.1 eV per atom above the lowest, with another gap and another ranking of the magnetic orders. In our tests, r²SCAN put plutonium's dihalides, Pu₂Cl₅ and Pu₂Br₅ 50 to 150 meV per atom below mixtures of the metal and the trihalide. That is doubtful, since a study of the phase diagram of Pu and PuCl₃ found no lower chloride (Los Alamos report LADC-5728).", "r²SCAN puts the filled 5f levels of plutonium too high and the empty ones too low, so the real gap may be much wider than r²SCAN's, as it was by 1.5 to 2 eV in our tests of three dioxides.", "r²SCAN+rVV10 can choose the wrong magnetic order, or give one to a crystal that really has none."], "caution": "The crystal's structure or ground state is in some doubt; see the notes after the results.", "values": {"band_gap_eV": 1.22, "gap_type": "indirect, but nearly direct", "valence_top_at": "near k = (0.67, 0.33, −0.33)", "conduction_bottom_at": "zone-boundary point k = (0.5, 0.5, −0.5)", "least_direct_gap_eV": 1.25, "least_direct_gap_at": "near k = (0.67, 0.33, −0.33)", "band_gap_with_spin_orbit_eV": null}, "structure": {"cell": {"a": 14.513, "b": 3.726, "c": 8.959, "beta": 103.32}, "sites": [["Mg", "2a", 0, 0, 0], ["Pu", "4i", 0.3336, 0, 0.638], ["Cl", "4i", 0.0148, 0, 0.2882], ["Cl", "4i", 0.3041, 0, 0.3196], ["Cl", "4i", 0.3798, 0, 0.9682]], "relaxed_in": "r²SCAN+rVV10", "starting_structure": "a calculated one from the Alexandria database"}, "ground_state": {"method": "r²SCAN+rVV10", "program": "dft", "energy_above_hull_meV_per_atom": 118, "band_gap_eV": 0.13, "band_gap_with_spin_orbit_eV": 0.0, "magnetic_order": "ferromagnetic", "kind_of_order_is_decided_in_this_method": false}, "notes_on_the_results": {"notes": ["Both edges belong to the majority spin.", "The remaining notes are on the crystal's structure and ground state.", "The ground state's moments on plutonium are the spins alone, without the orbital moments that spin–orbit coupling brings. The real moments on plutonium, and their order, may be quite different, or they may vanish.", "The magnetic order is undecided, since the lowest states are too close to rank with confidence."]}, "run_times": {"this_property": ["HSE06 single point with band energies, 2 runs (9 atoms, 36 k-points, bands at 5 k-points, spin-polarised): 3.1 to 9.7 min each on 16 vCPUs.", "PBEsol+U single point, 2 runs (9 atoms, 15 k-points, spin-polarised): 5 to 31 s each on 4 vCPUs (AMD EPYC).", "PBEsol+U search for the lowest filling of the orbitals (9 atoms, 15 k-points, spin-polarised, light settings): 54 s on 4 vCPUs (AMD EPYC).", "Together these used 3.5 vCPU-hours."]}}